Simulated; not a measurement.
{"formula": "Ba2CuGe2Si", "space_group": "Fmmm", "property": "electric field gradients and quadrupole couplings", "method": {"name": "r²SCAN", "program": "dft", "known_error": "In our tests on 74 crystals, 83 quadrupole couplings of various elements lay typically 10% from the measured ones, and within 25% four times in five, though small ones can be far off."}, "notes": ["The gradients are for atoms at rest. Vzz is the tensor's principal value of largest size. A coupling is the size of eQVzz/h, for the isotope's tabulated quadrupole moment Q (Stone, IAEA, INDC(NDS)-0833, 2021). A site's number counts its element's sites in the structure's order."], "caution": "Some of these results are doubtful; see the notes after them.", "values": {"sites": {"Ba1": {"Vzz_1e21_V_per_m2": -6.68, "asymmetry": 0.81, "isotope": "137Ba", "quadrupole_coupling_size_MHz": 38.1, "highest_NQR_line_MHz": 21.1}, "Ba2": {"Vzz_1e21_V_per_m2": 5.03, "asymmetry": 0.86, "isotope": "137Ba", "quadrupole_coupling_size_MHz": 28.7, "highest_NQR_line_MHz": 16.0}, "Cu": {"Vzz_1e21_V_per_m2": 6.62, "asymmetry": 0.17, "Vzz_axis": "along b", "isotope": "63Cu", "quadrupole_coupling_size_MHz": 35.2, "highest_NQR_line_MHz": 17.7}, "Ge": {"Vzz_1e21_V_per_m2": 6.53, "asymmetry": 0.24, "isotope": "73Ge", "quadrupole_coupling_size_MHz": 31.0, "highest_NQR_line_MHz": 5.13}, "Si": {"Vzz_1e21_V_per_m2": 2.49, "asymmetry": 0.01}}}, "structure": {"cell": {"a": 8.505, "b": 10.029, "c": 14.743}, "sites": [["Ba", "8f", 0.25, 0.25, 0.25], ["Ba", "8h", 0, 0.2442, 0], ["Cu", "8i", 0, 0, 0.3282], ["Ge", "16n", 0.2466, 0, 0.4142], ["Si", "8i", 0, 0, 0.1677]], "relaxed_in": "r²SCAN", "starting_structure": "a calculated one from the Open Quantum Materials Database"}, "ground_state": {"method": "r²SCAN", "program": "dft", "energy_above_hull_meV_per_atom": 3, "magnetic_order": "none"}, "notes_on_the_results": {"notes": ["By Löwdin's projections, Cu's d orbitals hold 9.74 electrons, and dxy + dx²−y² − (dxz + dyz)/2 − dz² is −0.04, with z along the axis of Vzz. These counts move charge from anions to cations, so they compare only between sites with like neighbours, and to about 0.03 electron. A positive imbalance makes Vzz more positive, but uneven p orbitals, which aren't counted, often outweigh it.", "At Ba1, Ba2, Ge and Si, a coarser mesh of k-points may change the gradient by up to a quarter, or by 0.04 × 10²¹ V/m² where it is small.", "Where the asymmetry is near 1, Vzz's sign and axis say little."]}, "run_times": {"this_property": ["r²SCAN single point with electric field gradients, 2 runs (12 atoms): 13 s (288 k-points) and 24 s (720 k-points) on 16 vCPUs (AMD EPYC).", "r²SCAN single point (12 atoms, 288 k-points): 19 s on 16 vCPUs (AMD EPYC).", "Together these used 15 vCPU-minutes."]}}